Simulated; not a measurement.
{"formula": "Cs2Se2", "space_group": "Pbam", "property": "electric field gradients and quadrupole couplings", "method": {"name": "r²SCAN+rVV10", "program": "dft", "known_error": "In our tests on 74 crystals, 83 quadrupole couplings of various elements lay typically 10% from the measured ones, and within 25% four times in five, though small ones can be far off."}, "notes": ["The gradients are for atoms at rest. Vzz is the tensor's principal value of largest size. A coupling is the size of eQVzz/h, for the isotope's tabulated quadrupole moment Q (Stone, IAEA, INDC(NDS)-0833, 2021).", "The remaining notes are on the crystal's structure and ground state.", "The gap in r²SCAN+rVV10 is typically 20 to 30% too narrow, by our tests."], "caution": "The crystal's structure or ground state is in some doubt; see the notes after the results.", "values": {"sites": {"Cs": {"Vzz_1e21_V_per_m2": 5.43, "asymmetry": 0.09, "Vzz_axis": "towards a neighbouring Cs", "isotope": "133Cs", "quadrupole_coupling_size_MHz": 0.451, "highest_NQR_line_MHz": 0.097}, "Se": {"Vzz_1e21_V_per_m2": 61.4, "asymmetry": 0.05}}}, "structure": {"cell": {"a": 5.838, "b": 10.995, "c": 4.616}, "sites": [["Cs", "4g", 0.1679, 0.1401, 0], ["Se", "4h", 0.1262, 0.4131, 0.5]], "relaxed_in": "r²SCAN+rVV10", "starting_structure": "a calculated one from the Alexandria database"}, "ground_state": {"method": "r²SCAN+rVV10", "program": "dft", "energy_above_hull_meV_per_atom": 0, "magnetic_order": "none"}, "notes_on_the_results": {"notes": ["Among the atoms of Cs, Vzz lies along 2 different directions.", "The remaining notes are on the crystal's structure and ground state.", "Only estimates put some other structures of this formula higher, so one may still be lower. They rest partly on stored DFT results in the DFT code's r²SCAN, shifted by a fit to the scale of the DFT code's r²SCAN+rVV10, and partly on a structure that a learned potential relaxed, and DFT didn't."]}, "run_times": {"this_property": ["r²SCAN+rVV10 single point with electric field gradients (8 atoms, 140 k-points): 26 s on 4 vCPUs (Intel Xeon)."]}}